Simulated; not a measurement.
{"formula": "Mn5NiPd6", "space_group": "Immm", "property": "electric field gradients and quadrupole couplings", "method": {"name": "r²SCAN", "program": "our DFT code", "known_error": "In our tests on 74 crystals, none a known magnet or with a U, 83 quadrupole couplings lay typically 10% from the measured ones, but small ones can be far off, and in four salts with nearly degenerate d orbitals Fe's Mössbauer splittings were mostly 1.6 to 3 times too large."}, "notes": ["The gradients are for atoms at rest. Vzz is the tensor's principal value of largest size. A coupling is the size of eQVzz/h, for the isotope's tabulated quadrupole moment Q (Stone, IAEA, INDC(NDS)-0833, 2021). A site's number counts its element's sites in the structure's order.", "The gradient at Ni is less sure than the known error says. In our repeats of gradients over 0.3 × 10²¹ V/m² that passed our other checks, our DFT code's and VASP's sizes differed by over a quarter at 17 of 48 sites of Ni and 12 of 44 of Ir, against 4% of all others.", "The gradients are those of the magnetic state, whose order, uneven filling of the orbitals or slight distortion can give a site a gradient or an asymmetry that the structure's symmetry forbids. Where it makes a site's atoms differ, the largest is given. An NQR line leaves out the hyperfine field of that order, which would split it.", "The remaining notes are on the crystal's structure and ground state.", "r²SCAN can give a metal moments that are too large, or that the real one lacks, and can choose the wrong order.", "r²SCAN's large moments on Mn made several metals' volumes over 5% too large in our tests."], "caution": "Some of these results are doubtful; see the notes after them.", "values": {"sites": {"Mn1": {"Vzz_1e21_V_per_m2": -1.49, "asymmetry": 0.74, "Vzz_axis": "along b", "isotope": "55Mn", "quadrupole_coupling_size_MHz": 11.9, "highest_NQR_line_MHz": 3.28}, "Mn2": {"Vzz_1e21_V_per_m2": -1.14, "asymmetry": 0.47, "Vzz_axis": "along b", "isotope": "55Mn", "quadrupole_coupling_size_MHz": 9.09, "highest_NQR_line_MHz": 2.62}, "Mn3": {"Vzz_1e21_V_per_m2": -1.7, "asymmetry": 0.04, "Vzz_axis": "along b", "isotope": "55Mn", "quadrupole_coupling_size_MHz": 13.6, "highest_NQR_line_MHz": 4.07}, "Ni": {"Vzz_1e21_V_per_m2": -6.84, "asymmetry": 0.38, "isotope": "61Ni", "quadrupole_coupling_size_MHz": 26.8, "highest_NQR_line_MHz": 13.7}, "Pd1": {"Vzz_1e21_V_per_m2": 3.97, "asymmetry": 0.26, "isotope": "105Pd", "quadrupole_coupling_size_MHz": 63.4, "highest_NQR_line_MHz": 18.8}, "Pd2": {"Vzz_1e21_V_per_m2": 5.16, "asymmetry": 0.34, "isotope": "105Pd", "quadrupole_coupling_size_MHz": 82.3, "highest_NQR_line_MHz": 24.2}}}, "structure": {"cell": {"a": 3.975, "b": 7.269, "c": 11.972}, "sites": [["Mn", "2a", 0, 0, 0], ["Mn", "4i", 0, 0, 0.3394], ["Mn", "4j", 0.5, 0, 0.1675], ["Ni", "2d", 0.5, 0, 0.5], ["Pd", "4h", 0, 0.2505, 0.5], ["Pd", "8l", 0, 0.2498, 0.1663]], "relaxed_in": "r²SCAN", "starting_structure": "a calculated one from the Alexandria database"}, "ground_state": {"method": "r²SCAN", "program": "our DFT code", "energy_above_hull_meV_per_atom": 31, "magnetic_order": "antiferromagnetic"}, "notes_on_the_results": {"notes": ["By Löwdin's projections, Mn1's d orbitals hold 5.45 electrons, and dxy + dx²−y² − (dxz + dyz)/2 − dz² is −0.02, with z along the axis of Vzz; Mn2's d orbitals hold 5.46 electrons, and dxy + dx²−y² − (dxz + dyz)/2 − dz² is −0.01, with z along the axis of Vzz; Mn3's d orbitals hold 5.45 electrons, and dxy + dx²−y² − (dxz + dyz)/2 − dz² is −0.01, with z along the axis of Vzz. These counts move charge from anions to cations, so they compare only between sites with like neighbours, and to about 0.03 electron. A positive imbalance makes Vzz more positive, but uneven p orbitals, which aren't counted, often outweigh it.", "The gradient at Pd1 and Pd2 is what is left of large parts that cancel. In our repeats of gradients over 0.3 × 10²¹ V/m² that passed our other checks, our DFT code's and VASP's sizes differed by over a quarter at 3 of 36 sites of Pd and 12 of 55 of Pt.", "At Ni, Pd1 and Pd2, a coarser mesh of k-points may change the gradient by up to a quarter, or by 0.04 × 10²¹ V/m² where it is small."]}, "run_times": {"this_property": ["Our DFT code, r²SCAN single point with electric field gradients, 2 runs (24 atoms, spin-polarised): 81 s (270 k-points) and 3.5 min (546 k-points) on 16 vCPUs (Intel Xeon).", "Our DFT code, r²SCAN single point (24 atoms, 270 k-points, spin-polarised): 3.1 min on 16 vCPUs (Intel Xeon).", "Together these used 2.1 vCPU-hours."]}}